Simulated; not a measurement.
{"formula": "Mg14MnFeO16", "space_group": "Pmmm", "property": "refractive index and optical absorption", "method": {"name": "r²SCAN+U by independent particles, moved to HSE06's gap, without excitons, local fields, phonons or spin–orbit coupling", "program": "dft", "known_error": "We have no test on magnets, and in our tests on 54 other crystals with direct gaps over 1.2 eV, it missed the refractive index measured below the gap by 3% on average."}, "notes": ["In a magnet one shift for all transitions is crude, and those within an ion's own shell, which colour many such crystals, are missing.", "The onsets share the error of HSE06's gap. In our tests on 44 magnetic insulators of 3d metals, HSE06 missed the measured gap, mostly an edge of absorption, by 0.7 eV on average, and was usually too wide.", "The remaining notes are on the crystal's structure and ground state.", "In our tests on oxides, the gap in r²SCAN with a U missed measured ones by 0.5 eV on average, and was about as often too wide as too narrow.", "r²SCAN+U can choose the wrong magnetic order, or give one to a crystal that really has none."], "caution": "The crystal's structure or ground state is in some doubt; see the notes after the results.", "structure": {"cell": {"a": 4.243, "b": 8.442, "c": 8.485}, "sites": [["Mg", "1a", 0, 0, 0], ["Mg", "1e", 0, 0.5, 0], ["Mg", "2o", 0.5, 0.2507, 0], ["Mg", "2p", 0.5, 0.2521, 0.5], ["Mg", "2s", 0.5, 0, 0.2476], ["Mg", "2t", 0.5, 0.5, 0.2501], ["Mg", "4u", 0, 0.2513, 0.2473], ["Mn", "1c", 0, 0, 0.5], ["Fe", "1g", 0, 0.5, 0.5], ["O", "1b", 0.5, 0, 0], ["O", "1d", 0.5, 0, 0.5], ["O", "1f", 0.5, 0.5, 0], ["O", "1h", 0.5, 0.5, 0.5], ["O", "2m", 0, 0.2497, 0], ["O", "2n", 0, 0.2558, 0.5], ["O", "2q", 0, 0, 0.2427], ["O", "2r", 0, 0.5, 0.2415], ["O", "4v", 0.5, 0.2496, 0.251]], "relaxed_in": "r²SCAN+U (U = 1.7 eV on Mn and 2.5 eV on Fe)", "starting_structure": "a calculated one from the Materials Project"}, "values": {"refractive_index_at_long_wavelengths": 1.77, "electronic_permittivity": 3.14, "refractive_index_at_589_nm": 1.79, "refractive_index_at_589_nm_by_polarisation": {"along a": 1.8, "along b": 1.81, "along c": 1.78}, "birefringence_at_long_wavelengths": 0.019, "birefringence_at_589_nm": 0.024, "abbe_number": 45, "onset_of_direct_absorption_at_1_per_μm_eV": 4.75, "onset_above_band_gap_eV": 1.32, "onset_of_direct_absorption_at_10_per_μm_eV": 4.99, "direct_absorption_at_589_nm_per_μm": 0, "efficiency_of_an_ideal_solar_cell_0.5_μm_thick_by_direct_absorption_percent": 0.0}, "ground_state": {"method": "r²SCAN+U", "program": "dft", "energy_above_hull_meV_per_atom": 13, "magnetic_order": "antiferromagnetic"}, "notes_on_the_results": {"notes": ["Every transition is moved up by 0.36 eV, which makes the least direct gap 3.43 eV, as in HSE06. That is also its band gap. The calculated cell, of 64 atoms, is nearly 32 copies of a smaller one, whose bands it folds together, so the least direct gap here may be an indirect gap of that smaller cell.", "The transition across r²SCAN+U's least direct gap is forbidden or nearly so: its Kane energy 2|p|²/m is under 0.01 eV. The first transition at that point whose mean Kane energy is 1 eV or more lies 2.32 eV higher.", "Direct absorption that is under 1 per μm, but can still matter in a thick piece, begins at the least direct gap of 3.43 eV.", "Some polarisation reaches 1 per μm at 4.11 eV, and each has done so by 4.73 eV. But they don't all reach it at once until 5.12 eV. By axis, it is first reached at 4.11 eV along a, 4.73 eV along b and 4.23 eV along c.", "Up to 10 eV, the mean ε₂, smoothed by 0.1 eV, has peaks of 0.55 at 5.0 eV and 2.0 at 8.3 eV.", "The remaining notes are on the crystal's structure and ground state.", "The lowest calculated mixture of competing phases rests on the fitted energy of Fe, with which that metal's compounds are usually off by 0.1 eV for each of its atoms, and seldom by over 0.3. Alloys and other metal-rich compounds of Fe are left out in r²SCAN+U, and one of them might lower the mixture."]}, "run_times": {"this_property": ["HSE06 single point with band energies, 2 runs (64 atoms, 8 k-points, bands at 5 k-points, spin-polarised): 55 to 71 s each on 32 vCPUs (AMD EPYC).", "PBEsol+U single point, 2 runs (64 atoms, 4 k-points, spin-polarised): 18 to 20 s each on 4 vCPUs (AMD EPYC).", "PBEsol+U search for the lowest filling of the orbitals (64 atoms, 4 k-points, spin-polarised, light settings): 48 s on 16 vCPUs (AMD EPYC).", "r²SCAN+U single point with independent-particle optics (64 atoms, 72 k-points, 36-point k-mesh for the optics, 437 bands, k·p interpolation between the k-points, spin-polarised): 2.7 min on 16 vCPUs (AMD EPYC).", "r²SCAN+U single point with independent-particle optics (64 atoms, 72 k-points, 1 k-point for the optics, 109 empty bands, spin-polarised): 82 s on 16 vCPUs (AMD EPYC).", "Together these used 2.5 vCPU-hours."]}}